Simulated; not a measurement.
{"formula": "Sc4InSnN2", "space_group": "P-6m2", "property": "orbital make-up of the electronic states", "method": {"name": "r²SCAN, with Löwdin's projections of the states", "program": "our DFT code", "known_error": "In our tests on 61 crystals, our DFT code and VASP agreed within 0.05 eV on a centre and 1 point on a share nine times in ten, but another choice of orbitals often changes a share by 10 to 60% of itself, and typically moves a centre by 0.1 eV, or by 0.3 for an early metal's d and 0.7 for a metal's p."}, "notes": ["Our DFT code projects the states on free atoms' orbitals, made orthogonal by Löwdin's method, and our own script averages over energy, so counts and shares are approximate.", "A shell's centre is the mean energy of the middle 80% of its filled states, over all its element's atoms, and its marks are the means around their 10% and 90% points. Its count includes its share of the bonds, so a formally empty shell has one too.", "What a shell has below the lowest energy that is counted, as in the 2s bands of N, O and F, is left out, so its count can be short.", "Energies are from the Fermi level, and states are counted down to −12 eV, or −17 for In 5s and Sn 5s. A shell may have gaps between its marks, so its centre is a mean and needn't be a level. Weight in a distant band can pull a mark far out, and the centre too.", "Densities of states are of both spins, and are converged to about 5%, except beside narrow peaks and in dips. Those at the Fermi level are averaged over about 0.1 eV, so beside a steep edge they take in its tail.", "The rest of the states lies in shells that aren't named, such as most elements' outer s, or in no orbital, as between the atoms. Most metals' empty p shells aren't projected on, so their neighbours' counts and shares take in part of that weight.", "The d shell of Sc is wide enough to take in part of the neighbours' states, so its weight in the filled states and at the Fermi level can be too high.", "These states are calculated without spin–orbit coupling, which would split In 5p and Sn 5p."], "structure": {"cell": {"a": 3.281, "c": 14.617}, "sites": [["Sc", "2g", 0, 0, 0.3338], ["Sc", "2h", "1/3", "2/3", 0.1708], ["In", "1a", 0, 0, 0], ["Sn", "1d", "1/3", "2/3", 0.5], ["N", "2i", "2/3", "1/3", 0.2531]], "relaxed_in": "r²SCAN", "starting_structure": "a calculated one from the Open Quantum Materials Database"}, "values": {"filled_shells": {"Sc 3d": {"electrons_per_atom": 1.7, "centre_eV": -2.45, "lower_mark_eV": -5.1, "upper_mark_eV": -0.2}, "In 5s": {"electrons_per_atom": 1.2, "centre_eV": -5.15, "lower_mark_eV": -7.9, "upper_mark_eV": -2.0}, "In 5p": {"electrons_per_atom": 2.3, "centre_eV": -2.2, "lower_mark_eV": -6.2, "upper_mark_eV": -0.6}, "Sn 5s": {"electrons_per_atom": 1.5, "centre_eV": -7.45, "lower_mark_eV": -10.1, "upper_mark_eV": -3.3}, "Sn 5p": {"electrons_per_atom": 2.9, "centre_eV": -2.92, "lower_mark_eV": -7.1, "upper_mark_eV": -1.2}, "N 2p": {"electrons_per_atom": 4.2, "centre_eV": -4.2, "lower_mark_eV": -5.1, "upper_mark_eV": -3.5}}, "states_at_the_fermi_level_per_eV_per_atom": 0.45, "mean_states_per_eV_per_atom_in_ranges_from_the_fermi_level": {"−1.5 to 0 eV": 0.39, "−0.3 to 0 eV": 0.47, "0 to 0.3 eV": 0.37, "0 to 1.5 eV": 0.41}, "shares_at_the_fermi_level_percent": {"Sc 3d": 81, "In 5p": 8, "Sn 5p": 4, "N 2p": 2, "In 5s": 1, "Sn 5s": 1, "the rest": 4}, "states_at_the_fermi_level_per_eV_per_atom_of_its_element": {"Sc 3d": 0.72, "In 5s": 0.04, "In 5p": 0.28, "Sn 5s": 0.019, "Sn 5p": 0.15, "N 2p": 0.028}}, "ground_state": {"method": "r²SCAN", "program": "our DFT code", "energy_above_hull_meV_per_atom": 40, "magnetic_order": "none"}, "notes_on_the_results": {"notes": ["Within 1.5 eV of the Fermi level the density of states, per eV and atom and averaged over about 0.1 eV, is highest (0.63) at the upper end of that range. Within 1.5 eV of the Fermi level it is lowest (0.21) at −1.30 eV."]}, "run_times": {"this_property": ["Our DFT code, r²SCAN single point with density of states (8 atoms, 432 k-points, 2,645-point k-mesh for the density of states): 47 s on 4 vCPUs (AMD EPYC)."]}}